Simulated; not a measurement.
{"formula": "Cs2RbNbBr8", "space_group": "P2/m", "property": "refractive index and optical absorption", "method": {"name": "r²SCAN+rVV10 by independent particles, moved to HSE06's gap, without excitons, local fields, phonons or spin–orbit coupling", "program": "dft", "known_error": "In our tests on 54 crystals with direct gaps over 1.2 eV, it missed the refractive index measured below the gap by 3% on average, while Abbe numbers were about a quarter too high, and absorption near the edge was often only half the measured."}, "notes": ["The onsets share the error of HSE06's gap. We have no test on such crystals, and in our tests on other compounds of early transition metals HSE06 was usually wider than the measured gap, mostly an edge of absorption, by 0.4 to 1.0 eV."], "caution": "Some of these results are doubtful; see the notes after them.", "structure": {"cell": {"a": 6.072, "b": 10.407, "c": 8.104, "beta": 108.66}, "sites": [["Cs", "2i", 0, 0.2378, 0], ["Rb", "1g", 0.5, 0, 0.5], ["Nb", "1h", 0.5, 0.5, 0.5], ["Br", "2m", 0.1144, 0, 0.7512], ["Br", "2n", 0.086, 0.5, 0.3054], ["Br", "4o", 0.4096, 0.3251, 0.6878]], "relaxed_in": "r²SCAN+rVV10", "starting_structure": "a calculated one from the Alexandria database"}, "values": {"refractive_index_at_long_wavelengths": 2.0, "electronic_permittivity": 3.98, "refractive_index_at_589_nm": 1.86, "refractive_index_at_589_nm_by_polarisation": {"along b": 1.69, "nearly perpendicular to the ab plane": 1.79, "at 7° from a": 2.1}, "birefringence_at_long_wavelengths": 0.072, "birefringence_at_589_nm": 0.41, "abbe_number": null, "onset_of_direct_absorption_at_1_per_μm_eV": 1.26, "onset_above_band_gap_eV": 0.14, "onset_of_direct_absorption_at_10_per_μm_eV": 1.81, "direct_absorption_at_589_nm_per_μm": 3.4, "efficiency_of_an_ideal_solar_cell_0.5_μm_thick_by_direct_absorption_percent": 24.8}, "ground_state": {"method": "r²SCAN+rVV10", "program": "dft", "energy_above_hull_meV_per_atom": 117, "magnetic_order": "none"}, "notes_on_the_results": {"notes": ["Every transition is moved up by 0.64 eV, which makes the least direct gap 1.16 eV, as in HSE06. The band gap in HSE06 is 1.12 eV, and without phonons nothing is absorbed between the two.", "The transition across r²SCAN+rVV10's least direct gap, at Γ, is forbidden or nearly so: its Kane energy 2|p|²/m is under 0.01 eV. No transition at that point up to 3.0 eV higher has a mean Kane energy of 1 eV.", "Some polarisation reaches 1 per μm at 1.24 eV, and at 1.56 eV all of them do, a spread of 0.33 eV. The first polarisation lies nearly perpendicular to the ab plane and the last nearly perpendicular to the bc plane, 85° apart. In between, the strongest absorption falls back to 1.6 per μm, at 1.36 eV.", "Up to 8 eV, the mean ε₂, smoothed by 0.1 eV, has 5 peaks, of which the lowest in energy and the most prominent are 1.8 at 1.8 eV, 4.9 at 3.6 eV, 2.4 at 6.0 eV and 4.4 at 7.3 eV.", "Light of 589 nm lies above the direct gap, so the index there is the real part of a complex one, which we haven't tested and which can change fast with the wavelength. The mean index rises by 0.4145 from 656 to 486 nm, for an Abbe number of 2.1, which doesn't count, since the crystal absorbs at or near those wavelengths.", "Sunlight (AM1.5G) offers 43.8 mA/cm² above the band gap of 1.12 eV, of which a film 500 nm thick on a mirror, with no reflection at its front, absorbs 32.8. With only the radiative loss of a perfect absorber with that gap, a film's efficiency would be 24.8%. That is as uncertain as the absorption near the edge.", "The shift exceeds the gap that it corrects, so the strength of the absorption near the edge is uncertain.", "Spin–orbit coupling, which is left out, narrows the band gap by 0.05 eV, and may move the onsets by as much.", "The remaining notes are on the crystal's structure and ground state.", "In r²SCAN+rVV10, a gap as narrow as this crystal's is often half the real one, or less."]}, "run_times": {"this_property": ["HSE06 single point with band energies (12 atoms, 40 k-points, bands at 5 k-points): 24 s on 32 vCPUs (Intel Xeon).", "r²SCAN+rVV10 single point with independent-particle optics (12 atoms, 72 k-points, 36-point k-mesh for the optics, 134 bands, k·p interpolation between the k-points): 33 s on 16 vCPUs (Intel Xeon).", "r²SCAN+rVV10 single point with independent-particle optics (12 atoms, 72 k-points, 1 k-point for the optics, 27 empty bands): 20 s on 16 vCPUs (Intel Xeon).", "Together these used 27 vCPU-minutes."]}}